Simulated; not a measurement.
{"formula": "Ba8PdGa2", "space_group": "C2/m", "property": "electric field gradients and quadrupole couplings", "method": {"name": "r²SCAN", "program": "our DFT code", "known_error": "These runs use our DFT code's usual PAW data, as the ground state did."}, "notes": ["The gradients are for atoms at rest. Vzz is the tensor's principal value of largest size. A coupling is the size of eQVzz/h, for the isotope's tabulated quadrupole moment Q (Stone, IAEA, INDC(NDS)-0833, 2021). A site's number counts its element's sites in the structure's order.", "The gradients are those of the magnetic state, whose order, uneven filling of the orbitals or slight distortion can give a site a gradient or an asymmetry that the structure's symmetry forbids. Where it makes a site's atoms differ, the largest is given. An NQR line leaves out the hyperfine field of that order, which would split it."], "caution": "Some of these results are doubtful; see the notes after them.", "structure": {"cell": {"a": 21.448, "b": 5.648, "c": 7.963, "beta": 103.29}, "sites": [["Ba", "4i", 0.0923, 0, 0.4197], ["Ba", "4i", 0.1616, 0, 0.9617], ["Ba", "4i", 0.2844, 0, 0.6821], ["Ba", "4i", 0.4607, 0, 0.1916], ["Pd", "2a", 0, 0, 0], ["Ga", "4i", 0.3105, 0, 0.2769]], "relaxed_in": "r²SCAN", "starting_structure": "a calculated one from the Alexandria database"}, "values": {"sites": {"Ba1": {"Vzz_1e21_V_per_m2": -8.05, "asymmetry": 0.92, "isotope": "137Ba", "quadrupole_coupling_size_MHz": 45.9, "highest_NQR_line_MHz": 26.0}, "Ba2": {"Vzz_1e21_V_per_m2": 2.46, "asymmetry": 0.5, "isotope": "137Ba", "quadrupole_coupling_size_MHz": 14.1, "highest_NQR_line_MHz": 7.32}, "Ba3": {"Vzz_1e21_V_per_m2": 2.1, "asymmetry": 0.39, "isotope": "137Ba", "quadrupole_coupling_size_MHz": 12.0, "highest_NQR_line_MHz": 6.14}, "Ba4": {"Vzz_1e21_V_per_m2": -3.68, "asymmetry": 0.64, "isotope": "137Ba", "quadrupole_coupling_size_MHz": 21.0, "highest_NQR_line_MHz": 11.2}, "Pd": {"Vzz_1e21_V_per_m2": 3.54, "asymmetry": 0.51, "isotope": "105Pd", "quadrupole_coupling_size_MHz": 56.4, "highest_NQR_line_MHz": 16.2}, "Ga": {"Vzz_1e21_V_per_m2": -4.25, "asymmetry": 0.75, "Vzz_axis": "along b", "isotope": "69Ga", "quadrupole_coupling_size_MHz": 17.6, "highest_NQR_line_MHz": 9.58}}}, "ground_state": {"method": "r²SCAN", "program": "our DFT code", "energy_above_hull_meV_per_atom": null, "magnetic_order": "antiferromagnetic"}, "notes_on_the_results": {"notes": ["The gradient at Pd is what is left of large parts that cancel. In our repeats of gradients over 0.3 × 10²¹ V/m² that passed our other checks, our DFT code's and VASP's sizes differed by over a quarter at 3 of 36 sites of Pd.", "At Ba1, Ba2, Ba3, Ba4 and Pd, a coarser mesh of k-points may change the gradient by up to a quarter, or by 0.04 × 10²¹ V/m² where it is small.", "Where the asymmetry is near 1, Vzz's sign and axis say little.", "The remaining notes are on the crystal's structure and ground state.", "Only some starts reach its moments, and DFT often gives such a metal moments that the real one lacks, so this one's may not be real.", "We don't give the energy above the hull, which is in doubt."]}, "run_times": {"this_property": ["Our DFT code, r²SCAN single point with electric field gradients (22 atoms, 225 k-points, spin-polarised): 6.3 min on 16 vCPUs (Intel Xeon).", "Our DFT code, r²SCAN single point with electric field gradients on a coarser k-mesh as a check (22 atoms, 120 k-points, spin-polarised): 5.5 min on 16 vCPUs (Intel Xeon).", "Together these used 3.2 vCPU-hours."]}}